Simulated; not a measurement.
{"formula": "AgCdMnCl6", "space_group": "P-31c", "property": "orbital make-up of the electronic states", "method": {"name": "r²SCAN+U (U = 1.7 eV on Mn), with Löwdin's projections of the states", "program": "our DFT code", "known_error": "In our tests on eleven compounds of Cr to Ni, VASP's U, which acts on other orbitals than our DFT code's, gave the d states 1 to 9 points more of the valence edge, in one made the lowest empty state another band's, and moved the d states' centre up by up to 0.4 eV and the anion's p down by up to 0.6 in the five where those were compared, while another choice of orbitals often changes a share by 10 to 60% of itself."}, "notes": ["Our DFT code projects the states on free atoms' orbitals, made orthogonal by Löwdin's method, and our own script averages over energy, so counts and shares are approximate.", "A shell's centre is the mean energy of the middle 80% of its filled states, over all its element's atoms, and its marks are the means around their 10% and 90% points. Its count includes its share of the bonds, so a formally empty shell has one too.", "In our tests against measurement (in arXiv:1505.05245 and arXiv:2007.11150), r²SCAN put the d states of Zn and Cd 1.6 to 3.2 eV too high.", "Energies are from the Fermi level, and states are counted down to −12 eV, or −17 for Cd 4d and Cl 3p. A shell may have gaps between its marks, so its centre is a mean and needn't be a level. Weight in a distant band can pull a mark far out, and the centre too.", "The U lowers the filled states of the shell that it acts on and raises the empty ones, so these figures depend on its size.", "Densities of states are of both spins, and are converged to about 5%, except beside narrow peaks and in dips. Those at the Fermi level are averaged over about 0.1 eV, so beside a steep edge they take in its tail.", "The rest of the states lies in shells that aren't named, such as most elements' outer s, or in no orbital, as between the atoms. Most metals' empty p shells aren't projected on, so their neighbours' counts and shares take in part of that weight.", "The remaining notes are on the crystal's structure and ground state.", "r²SCAN+U can choose the wrong magnetic order, or give one to a crystal that really has none."], "caution": "The crystal's structure or ground state is in some doubt; see the notes after the results.", "values": {"filled_shells": {"Ag 4d": {"electrons_per_atom": 9.7, "centre_eV": -2.52, "lower_mark_eV": -4.0, "upper_mark_eV": -0.9}, "Cd 4d": {"electrons_per_atom": 10.0, "centre_eV": -7.43, "lower_mark_eV": -7.6, "upper_mark_eV": -6.9}, "Mn 3d": {"electrons_per_atom": 5.1, "centre_eV": -3.62, "lower_mark_eV": -4.7, "upper_mark_eV": -1.3}, "Cl 3p": {"electrons_per_atom": 5.6, "centre_eV": -2.5, "lower_mark_eV": -4.5, "upper_mark_eV": -0.9}}, "states_at_the_fermi_level_per_eV_per_atom": 0.25, "mean_states_per_eV_per_atom_in_ranges_from_the_fermi_level": {"−1.5 to 0 eV": 0.87, "−0.3 to 0 eV": 0.24, "0 to 0.3 eV": 0.33, "0 to 1.5 eV": 0.074}, "shares_at_the_fermi_level_percent": {"Cl 3p": 61, "Ag 4d": 19, "Mn 3d": 18, "the rest": 2}, "states_at_the_fermi_level_per_eV_per_atom_of_its_element": {"Ag 4d": 0.42, "Cd 4d": 0.006, "Mn 3d": 0.41, "Cl 3p": 0.23}}, "structure": {"cell": {"a": 6.439, "c": 11.678}, "sites": [["Ag", "2b", 0, 0, 0], ["Cd", "2c", "1/3", "2/3", 0.25], ["Mn", "2d", "2/3", "1/3", 0.25], ["Cl", "12i", 0.0214, 0.3543, 0.6287]], "relaxed_in": "r²SCAN+U (U = 1.7 eV on Mn)", "starting_structure": "a calculated one from the Alexandria database"}, "ground_state": {"method": "r²SCAN+U", "program": "our DFT code", "energy_above_hull_meV_per_atom": 26, "magnetic_order": "ferromagnetic"}, "notes_on_the_results": {"notes": ["Within 1.5 eV of the Fermi level the density of states, per eV and atom and averaged over about 0.1 eV, is highest (1.64) at −1.10 eV. Within 1.5 eV of the Fermi level it is lowest (0.000) at the upper end of that range.", "The remaining notes are on the crystal's structure and ground state.", "The Mn ions lie on a symmetry axis and, by a rough count from the net moment, may have their d level partly filled. Uniform strains that split it led to no clearly lower state, but no run started from a Jahn–Teller distortion that alternates from ion to ion. So r²SCAN+U could have missed a gap that needs such a distortion, or an order of the orbitals or charges.", "The electrons with a U may settle in several states, and this is the lowest that a search found in this cell.", "The crystal comes out as a metal with its U, which suits insulators: a U favours moments, and an order of charges or orbitals that would open a gap can be missed."]}, "run_times": {"this_property": ["Our DFT code, r²SCAN+U single point with density of states (18 atoms, 147 k-points, 864-point k-mesh for the density of states, spin-polarised): 1.7 min on 16 vCPUs (Intel Xeon)."]}}